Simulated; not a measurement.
{"formula": "C15H11FO", "space_group": "P-1", "property": "band gap", "method": {"name": "HSE06, without phonons or spin–orbit coupling, but for the values that name the coupling", "program": "dft", "known_error": ""}, "notes": ["HSE06's band edges were sought on its k-mesh, at points where the ground state's bands lie at or near their edges, and where its own levels pointed to a narrower gap. So a place that symmetry doesn't fix is usually taken from those bands, and is only rough.", "Coordinates of k are in the reciprocal axes of the conventional cell."], "values": {"band_gap_eV": 3.13, "gap_type": "indirect, but nearly direct", "valence_top_at": "zone-boundary point k = (0, 0.5, 0)", "conduction_bottom_at": "near k = (−0.3, 0.43, 0.01)", "least_direct_gap_eV": 3.15, "least_direct_gap_at": "near k = (0.21, −0.48, 0.14)", "band_gap_with_spin_orbit_eV": 3.13}, "structure": {"cell": {"a": 5.801, "b": 7.261, "c": 12.748, "alpha": 94.78, "beta": 94.83, "gamma": 94.04}, "sites": [["C", "2i", 0.0008, 0.1956, 0.4532], ["C", "2i", 0.0183, 0.9595, 0.8363], ["C", "2i", 0.0566, 0.115, 0.2654], ["C", "2i", 0.092, 0.8876, 0.6538], ["C", "2i", 0.0922, 0.6796, 0.3733], ["C", "2i", 0.1337, 0.5709, 0.1884], ["C", "2i", 0.1648, 0.7354, 0.4748], ["C", "2i", 0.2277, 0.596, 0.2943], ["C", "2i", 0.2431, 0.0406, 0.8545], ["C", "2i", 0.2548, 0.487, 0.1106], ["C", "2i", 0.3188, 0.9691, 0.6757], ["C", "2i", 0.3947, 0.0484, 0.7767], ["C", "2i", 0.4324, 0.5496, 0.7581], ["C", "2i", 0.4481, 0.5349, 0.3198], ["C", "2i", 0.4721, 0.4258, 0.1372], ["H", "2i", 0.0365, 0.382, 0.8317], ["H", "2i", 0.0876, 0.3014, 0.6524], ["H", "2i", 0.0936, 0.0445, 0.0999], ["H", "2i", 0.1796, 0.4662, 0.0294], ["H", "2i", 0.2312, 0.1791, 0.2834], ["H", "2i", 0.2642, 0.5991, 0.7375], ["H", "2i", 0.3441, 0.7297, 0.5055], ["H", "2i", 0.4361, 0.9743, 0.6139], ["H", "2i", 0.4348, 0.6431, 0.9229], ["H", "2i", 0.4327, 0.884, 0.2047], ["H", "2i", 0.4744, 0.4461, 0.5993], ["O", "2i", 0.2118, 0.2089, 0.4779], ["F", "2i", 0.317, 0.1173, 0.9529]], "relaxed_in": "r²SCAN+rVV10", "starting_structure": "a measured one from the Crystallography Open Database"}, "ground_state": {"method": "r²SCAN+rVV10", "program": "dft", "energy_above_hull_meV_per_atom": 219, "band_gap_eV": 2.42, "magnetic_order": "none"}, "notes_on_the_results": {"notes": ["Spin–orbit coupling doesn't change the gap in r²SCAN on this structure, and so is taken not to change HSE06's.", "The remaining notes are on the crystal's structure and ground state.", "Its volume ends 5% smaller than in the measured structure from which it began. The calculation leaves out thermal and zero-point expansion."]}, "run_times": {"this_property": ["HSE06 single point with band energies (56 atoms, 24 k-points, bands at 6 k-points): 28 s on 32 vCPUs (Intel Xeon).", "r²SCAN single point, 2 runs (56 atoms): 11 s (24 k-points) and 29 s (80 k-points) on 16 vCPUs (Intel Xeon).", "r²SCAN single point with band energies, 3 runs (56 atoms, 24 k-points): from 19 s (bands at 15 k-points) to 22 s (bands at 39 k-points) on 16 vCPUs (Intel Xeon), summing to 63 s.", "r²SCAN+SOC single point with band energies (56 atoms, 24 k-points, with a search for the band edges over many further k-points): 21 s on 16 vCPUs (Intel Xeon).", "Together these used 48 vCPU-minutes.", "Of these, the runs added for a study of the band edges with spin–orbit coupling (methods run: r²SCAN, r²SCAN+SOC) used 33 vCPU-minutes.", "A calculation may also rest on runs that weren't added for it."]}}